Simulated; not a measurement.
{"formula": "La3RhAuO", "space_group": "P2_1/m", "property": "relaxed structure and formation energy", "method": {"name": "r²SCAN", "program": "dft", "known_error": "On alloys and other crystals with few anions or none in our tests, it missed measured formation enthalpies by 0.05 eV per atom and volumes by 1.5% on average. Its competing phases and elements may have used any of our builds. Put on one zero, their energies agreed within 0.13 meV per atom in nine of ten, but about one magnetic run in fifty ended in another state."}, "notes": ["A learned potential took the relaxation's first steps, and DFT finished it. No distortion of lower symmetry was looked for, except any that an order of spins or orbitals brings, so the crystal may be unstable against one.", "The values with spin–orbit coupling rest on a further run, with no atom moved. All the others leave it out.", "The hull is built from a list of measured and predicted phases of these elements, in the same method. Most of those were relaxed by a learned potential and then loosely by DFT, which in a few left the potential's cell as it was.", "In our tests the cohesive energies of 22 transition metals missed by 0.4 eV per atom on average, and a compound carries its elements' errors in proportion.", "The states at the Fermi level are averaged over about 0.1 eV.", "A label such as La1 counts that element's sites, in the structure's order.", "The formation energy is relative to double hcp La, fcc Rh, fcc Au and O₂ molecules.", "Our list of phases has no other structure of this formula, so none was compared."], "values": {"formation_energy_eV_per_atom": -1.561, "energy_above_hull_meV_per_atom": 48, "cohesive_energy_eV_per_atom": 5.48, "band_gap_eV": 0.0, "states_at_fermi_level_per_eV_per_atom": 0.55, "unenhanced_sommerfeld_coefficient_mJ_per_K2_per_mol_of_atoms": 1.29, "density_g_per_cm3": 7.5, "volume_Å3_per_atom": 27.04, "magnetic_order": "none", "formation_energy_with_spin_orbit_eV_per_atom": -1.561, "band_gap_with_spin_orbit_eV": 0.0, "states_at_fermi_level_with_spin_orbit_per_eV_per_atom": 0.56, "dimensions_of_bonding": 3, "is_polar": false, "nearest_neighbours_Å": {"La–O": 2.38, "La–Rh": 2.84, "La–Au": 3.16}, "neighbours": {"La1": "3 Rh (1 at 2.84 and 2 at 2.88 Å) and 2 Au at 3.16 Å", "La2": "3 O at 2.38 Å, 1 Rh at 3.06 Å, 2 Au at 3.43 Å and 5 La (2 at 3.77, 2 at 3.82 and 1 at 3.96 Å)", "La3": "1 O at 2.39 Å, 2 Rh at 2.84 Å, 3 Au (2 at 3.28 and 1 at 3.33 Å) and 4 La (2 at 3.82, 1 at 3.92 and 1 at 3.96 Å)", "Rh": "6 La (3 at 2.84, 2 at 2.88 and 1 at 3.06 Å) [octahedron, angles 80 to 97°]", "Au": "7 La at 3.16 to 3.43 Å", "O": "4 La (3 at 2.38 and 1 at 2.39 Å) [OLa₄ tetrahedron, angles 105 to 122°]"}, "lowest_mixture_of_other_formulas": [{"formula": "La4Rh3", "space_group": "I-43d", "share_of_atoms": 0.389, "formation_energy_eV_per_atom": -0.736, "structure_is_from": "the Materials Project"}, {"formula": "LaAu", "space_group": "Cmcm", "share_of_atoms": 0.333, "formation_energy_eV_per_atom": -0.9, "structure_is_from": "the Materials Project"}, {"formula": "La2O3", "space_group": "P-3m1", "share_of_atoms": 0.278, "formation_energy_eV_per_atom": -3.683, "structure_is_from": "the Materials Project"}], "energy_above_that_mixture_meV_per_atom": 48}, "structure": {"cell": {"a": 8.66, "b": 4.16, "c": 9.182, "beta": 101.16}, "sites": [["La", "2e", 0.0691, 0.25, 0.3324], ["La", "2e", 0.3152, 0.25, 0.9758], ["La", "2e", 0.6217, 0.25, 0.3564], ["Rh", "2e", 0.1554, 0.25, 0.6474], ["Au", "2e", 0.6746, 0.25, 0.725], ["O", "2e", 0.5854, 0.25, 0.0918]], "relaxed_in": "r²SCAN", "before_relaxation": {"source": "a calculated one from the Alexandria database", "space_group": "P2_1/m", "cell": {"a": 8.723, "b": 4.181, "c": 9.216, "beta": 101.19}, "sites": [["La", "2e", 0.0698, 0.25, 0.3345], ["La", "2e", 0.317, 0.25, 0.9753], ["La", "2e", 0.6205, 0.25, 0.356], ["Rh", "2e", 0.1558, 0.25, 0.6498], ["Au", "2e", 0.6747, 0.25, 0.7243], ["O", "2e", 0.585, 0.25, 0.092]]}}, "notes_on_the_results": {"notes": ["Through its 3 O, La2 shares edges with 2 La, and corners with 5 La (La–O–La 106 to 122°). Through its 1 O, La3 shares corners with 3 La (La–O–La 106 to 112°). That count leaves out Rh and Au.", "No lower state came from starting with parallel spins."]}, "run_times": {"relaxation_and_ground_state": ["The learned potential PET-MAD, first guess at the structure, which DFT may not use (12 atoms): 15 s on 4 vCPUs (Intel Xeon).", "r²SCAN single point, 2 runs (12 atoms): 17 s (100 k-points, light settings) and 43 s (36 k-points, spin-polarised) on 4 vCPUs (AMD EPYC).", "r²SCAN single point, 3 runs (12 atoms): from 11 s (100 k-points, spin-polarised, light settings) to 17 s (300 k-points) on 16 vCPUs (AMD EPYC), summing to 41 s.", "r²SCAN relaxation (12 atoms, 140 k-points, 7 steps): 19 s on 16 vCPUs (AMD EPYC).", "r²SCAN single point with band energies (12 atoms, 150 k-points, bands at 210 k-points): 24 s on 16 vCPUs (AMD EPYC).", "r²SCAN single point with density of states (12 atoms, 72 k-points, 576-point k-mesh for the density of states): 17 s on 16 vCPUs (AMD EPYC).", "r²SCAN+SOC single point with density of states (12 atoms, 72 k-points, 576-point k-mesh for the density of states): 92 s on 16 vCPUs (AMD EPYC).", "Together these used 56 vCPU-minutes."]}}